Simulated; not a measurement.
{"formula": "Hg2PO3F", "space_group": "Ibam", "property": "effective masses", "method": {"name": "r²SCAN without spin–orbit coupling or phonons, as the bare bands' conductivity masses, averaged over each edge's carriers at 300 K", "program": "The DFT code and BoltzTraP2 26.3.1", "known_error": "In our tests against HSE06 with spin–orbit coupling, r²SCAN's mean masses were 8% off for the electrons of 12 semiconductors and 13% off for the holes of nine, which were mostly too light."}, "notes": ["A carrier's mass is the harmonic mean over directions.", "The distance to the next band is the least at one k-point, among the states within 0.1 eV of the edge.", "Spin–orbit coupling on its heavy atoms can change the masses markedly.", "Coordinates of k are in the reciprocal axes of the conventional cell.", "The remaining notes are on the crystal's structure and ground state.", "The gap in r²SCAN is typically 20 to 30% too narrow, by our tests."], "values": {"electron_mass_mₑ": 0.39, "electron_masses_by_direction_mₑ": {"along b": 0.24, "along c": 0.49, "along a": 0.61}, "electron_density_of_states_mass_mₑ": 0.41, "effective_density_of_conduction_states_at_300_K_per_cm3": 6.5e+18, "conduction_bottom_at": "zone-boundary point k = (0, 1, 0)", "distance_to_the_next_conduction_band_eV": 1.09, "hole_mass_mₑ": 0.61, "hole_masses_by_direction_mₑ": {"along b": 0.37, "along c": 0.73, "along a": 1.2}, "hole_density_of_states_mass_mₑ": 0.65, "effective_density_of_valence_states_at_300_K_per_cm3": 1.3e+19, "valence_top_at": "zone-boundary point k = (0, 1, 0)", "distance_to_the_next_valence_band_eV": 0.55}, "structure": {"cell": {"a": 9.245, "b": 12.407, "c": 8.674}, "sites": [["Hg", "16k", 0.2119, 0.1008, 0.2216], ["P", "8j", 0.0464, 0.7461, 0], ["O", "8j", 0.0614, 0.1629, 0], ["O", "16k", 0.137, 0.2591, 0.3532], ["F", "8j", 0.041, 0.3629, 0]], "relaxed_in": "r²SCAN", "starting_structure": "a measured one from the Crystallography Open Database"}, "ground_state": {"method": "r²SCAN", "program": "dft", "energy_above_hull_meV_per_atom": 0, "magnetic_order": "none"}, "run_times": {"this_property": ["r²SCAN single point with band energies, 6 runs (28 atoms, 3×3×3 k-mesh): from 12 s (bands at 27 k-points) to 47 s (bands at 320 k-points) on 16 vCPUs (AMD EPYC), summing to 3.1 min.", "BoltzTraP2, band interpolation and Boltzmann transport (28 atoms, 2 bands, 336 irreducible k-points): 9 s on 4 vCPUs (AMD EPYC).", "Together these used 51 vCPU-minutes."]}}